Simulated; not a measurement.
{"property": "XPS core-level shifts at a defect", "host": "wurtzite GaN", "formula": "GaN", "space_group": "P6_3mc", "defect": "F on a site of N next to Mg on a site of Ga", "symbol": "F_N–Mg_Ga(-1)", "charge": -1, "series": ["Core-level shifts of F in wurtzite GaN", "Core-level shifts of Mg in wurtzite GaN", "Core-level shifts of the host's atoms around a guest on a site of N next to Mg on a site of Ga in wurtzite GaN"], "method": "Every value is calculated by DFT, and not measured, in the plane-wave PAW program VASP 6.6.1. The cell has 156 sites, on a lattice from r²SCAN in our DFT code, with one mean-value k-point, a cutoff of 410 eV, a finer grid for the density than usual and the PAW files F, Ga_d_GW, Mg_GW and N. The start is the lowest state of this charge in an earlier search of many sites, shapes and spins, in r²SCAN and HSE06. Its relaxation is in the meta-GGA r²SCAN, as a closed shell. That state's bonds, charges and core levels are used to choose at most three atoms, within 5.5 Å of the defect. On that structure, r²SCAN, the screened hybrid HSE06 and the GGA PBEsol give each one's binding energy as the difference of two total energies (ΔSCF), without and with a whole core hole. Its electron leaves the cell, the valence electrons relax, and the atoms and the other core electrons are held. The hole has no spin, and there is no spin–orbit coupling. Such an energy holds a constant of the PAW file, so only its shift is given, from a reference in the same supercell. Our own code aligns each cell with the perfect one by its far atoms' core levels, and takes out the potential of a charged defect's images, as Kumagai and Oba's point charges (Phys. Rev. B 89, 195205) in the crystal's calculated static permittivity. Bader charges are from critic2, with the smooth valence density summed in the whole density's basins, so they can differ from all-electron ones. The warm-ups start from neutral atoms' density, which in a charged cell draws a harmless warning from VASP's mixer (BRMIX).", "definitions": "A positive shift is to a higher binding energy. It's that between two peaks of one sample, with one Fermi level, in the limit of few defects. A defect that moves the Fermi level also moves all the peaks together, which isn't counted. A charged defect's own potential is counted, with no screening by free carriers or by a nearby defect of the other sign. The initial-state part is from the Kohn–Sham core level in the ground state, and the screening part is the rest, which is negative where the electrons screen the hole better than at the reference. The final state is the one that an SCF with a closed shell reached, and there are no satellites, widths or intensities. Few atoms lie beside a dilute defect, so a shift doesn't show that its peak could be seen. A small v is a vacancy.", "lab_check": "This method missed its lab check, whose mark was a mean miss of 25%. On 36 shifts of a host's atom with one or two known bonds changed, r²SCAN's mean miss was 0.63 eV, or 56% of the measured shifts' mean size (59% in HSE06 and 52% in PBEsol). Of the 34 that were measured at 0.3 eV or more, it gave 33 the right sign and 1 almost no shift, but it gave the smaller shift of Si–H in silicon the wrong sign. All are lines of O, C, Si, Ge or As, so no metal's line was checked, and none was measured at a lone defect in a bulk crystal. They are of the same bond at a surface, at an interface or in a film, where its strain, screening and charge differ. Our shift was too large in 13 of the 14 where our defect was charged (mostly O–H), and too small in 15 of the 22 where it was neutral. On 6 shifts between two forms of a guest, mostly in heavily doped or implanted samples, r²SCAN's mean miss was 2.55 eV (89%), with every sign right. Most of that miss is from two shifts in SiO₂ between forms of opposite charge, which it made about 2.5 times too large.", "known_error": "In our tests in r²SCAN, a cell about twice as large moved 35 shifts at 16 charged defects by a mean 0.02 eV (1.5% of their mean size) and at most 0.08, and 12 shifts at 6 neutral ones by a mean 0.04 eV (6%) and at most 0.15, at a deep defect in silicon. A cutoff of 600 eV with harder PAW files for the light elements moved 20 shifts by a mean 0.01 eV (0.7%). Like atoms' core levels in the perfect cells differ by up to 0.04 eV, and mostly by under 0.01, so a shift of under 0.1 eV means little. Searching 61 defects again, with three times the random moves, found a lower state at 7 of their 183 stable charges (4%).", "notes": ["In our test on one pair of gas molecules, the frozen core of this PAW file for Mg made the Mg 2p shift 13% larger than all-electron ΔSCF's in PySCF."], "lines": [{"line": "F 1s", "atom": "F1", "which": "the defect's own F", "neighbours_in_r²SCAN": "2 Ga at 1.90 to 2.20 Å and 1 Mg at 1.91 Å", "Bader_charge_in_r²SCAN_e": -0.87, "against": "the line of F_N(+2) in the same crystal", "shift_eV": {"r²SCAN": -2.26, "HSE06": -2.37, "PBEsol": -2.12}, "agreement_between_methods": "The three methods agree on the sign. They span 0.25 eV, or 11% of their mean size.", "parts_in_r²SCAN_eV": {"initial_state": -2.72, "screening": 0.46}, "alignment_and_images_included_in_r²SCAN_eV": -1.0, "reference_sites_in_r²SCAN": [{"neighbours": "4 Ga at 2.19 to 2.28 Å", "Bader_charge_e": -0.83}]}, {"line": "Mg 2p", "atom": "Mg2", "which": "the defect's own Mg", "neighbours_in_r²SCAN": "1 F at 1.91 Å and 3 N at 2.00 to 2.02 Å", "Bader_charge_in_r²SCAN_e": 1.63, "against": "the line of Mg_Ga(-1) in the same crystal", "shift_eV": {"r²SCAN": 0.64, "HSE06": 0.65, "PBEsol": 0.59}, "agreement_between_methods": "The three methods agree on the sign. They span 0.06 eV, or 10% of their mean size.", "parts_in_r²SCAN_eV": {"initial_state": 0.59, "screening": 0.05}, "alignment_and_images_included_in_r²SCAN_eV": 0.01, "reference_sites_in_r²SCAN": [{"neighbours": "4 N at 2.03 to 2.04 Å", "Bader_charge_e": 1.62}]}, {"line": "N 1s", "atom": "N8", "which": "the N whose bonds the defect changes most, or one of several such, which is on or near a site of its own, 2.0 Å from the nearest part of the defect", "neighbours_in_r²SCAN": "3 Ga at 1.88 to 1.92 Å and 1 Mg at 2.02 Å", "Bader_charge_in_r²SCAN_e": -1.71, "against": "the line of N in the perfect crystal", "shift_eV": {"r²SCAN": -1.14, "HSE06": -1.17, "PBEsol": -1.12}, "agreement_between_methods": "The three methods agree on the sign. They span 0.05 eV, or 4% of their mean size.", "parts_in_r²SCAN_eV": {"initial_state": -1.3, "screening": 0.16}, "alignment_and_images_included_in_r²SCAN_eV": -0.34, "reference_sites_in_r²SCAN": [{"neighbours": "4 Ga at 1.95 Å", "Bader_charge_e": -1.61}]}], "structure_in_r²SCAN": {"shape": "One F lies between the sites, with 2 Ga at 1.90 to 2.20 Å and 1 Mg at 1.91 Å. One Mg lies on a 4-fold site of Ga, with 1 F at 1.91 Å and 3 N at 2.00 to 2.02 Å. A 4-fold site of N is empty, 1.05 Å from the F and 2.05 Å from the Mg. Those two atoms are 1.91 Å apart.", "largest_force_eV_per_Å": 0.02, "triplet_above_the_closed_shell_at_this_structure_and_k_point_eV": 2.13, "nearest_and_most_shifted_atoms": {"columns": "atom, x, y and z (Å from the defect's middle), Bader charge (e), and initial-state shift (eV; F 1s, Ga 2p, Mg 2p and N 1s) from its own site in the perfect crystal, or for one of the defect's own atoms from its reference", "rows": ["F1 0.406 0.222 -0.616 -0.87 -2.72", "Mg2 -1.037 0.388 0.630 +1.63 +0.59", "Ga3 0.783 -2.264 0.687 +0.92 -0.57", "Ga4 2.173 0.110 0.684 +1.32 -0.18", "Ga5 0.595 -0.565 -2.332 +1.67 +0.17", "N6 -2.615 -0.635 -0.062 -1.73 -1.04", "N7 -0.946 0.303 2.645 -1.74 -0.98", "N8 -1.011 2.297 -0.038 -1.71 -1.30", "N9 -1.041 0.345 -2.724 -1.61 -0.41", "N10 2.223 2.055 0.029 -1.59 -0.38", "Ga11 -0.980 2.164 -1.952 +1.62 -0.45", "N12 2.254 0.313 -2.673 -1.62 -0.23", "Ga13 2.215 2.118 -1.927 +1.61 -0.26", "N14 -0.885 -3.284 0.007 -1.60 -0.33", "Ga15 0.623 3.044 0.614 +1.60 -0.50", "Ga16 -4.144 0.301 0.608 +1.61 -0.41", "Ga17 -2.572 3.112 0.619 +1.61 -0.55", "N18 2.264 -3.407 -0.011 -1.62 -0.54", "Ga19 0.625 -0.621 3.244 +1.61 -0.53", "N20 0.642 -2.480 2.664 -1.62 -0.64"]}, "references": {"F_N(+2)": "One F lies on a 4-fold site of N, with 4 Ga at 2.19 to 2.28 Å.", "Mg_Ga(-1)": "One Mg lies on a 4-fold site of Ga, with 4 N at 2.03 to 2.04 Å."}, "primitive_cell_Å": ["3.1839 0.0000 0.0000", "-1.5920 2.7574 0.0000", "0.0000 0.0000 5.1846"], "supercell_matrix": [[3, -1, 1], [-2, -3, 2], [1, -2, -2]], "nearest_image_Å": 12.6}, "run_times": ["r²SCAN relaxation in VASP, with core levels and a triplet's single point, 3 runs (156 atoms): 1,067 to 1,164 s each on 16 vCPUs (AMD EPYC).", "r²SCAN relaxation of the perfect cell in VASP, with core levels (156 atoms): 701 s on 16 vCPUs (AMD EPYC).", "r²SCAN single point in VASP, and its Bader charges in critic2, 4 runs (156 atoms): 466 to 791 s each on 16 vCPUs (AMD EPYC, Intel Xeon).", "r²SCAN single points without a core hole and with each, in VASP, from a semilocal warm-up, 4 runs (156 atoms): 970 to 1,898 s each on 16 vCPUs (AMD EPYC).", "HSE06 single point without a core hole, in VASP, from a semilocal warm-up, 4 runs (156 atoms): 2,170 to 3,967 s each on 16 vCPUs (AMD EPYC).", "HSE06 single point with a core hole, in VASP, from a semilocal warm-up, 6 runs (156 atoms): 1,786 to 3,754 s each on 16 vCPUs (AMD EPYC, Intel Xeon).", "PBEsol single points without a core hole and with each, in VASP, from a semilocal warm-up, 4 runs (156 atoms): 486 to 1,283 s each on 16 vCPUs (AMD EPYC, Intel Xeon).", "PBEsol single point without a core hole, in VASP, from a semilocal warm-up (156 atoms): 181 s on 16 vCPUs (Intel Xeon)."]}